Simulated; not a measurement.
{"formula": "Sr2LaN2", "space_group": "R-3m", "property": "orbital make-up of the electronic states", "method": {"name": "r²SCAN+rVV10, with Löwdin's projections of the states", "program": "our DFT code", "known_error": "In our tests on 61 crystals, our DFT code and VASP agreed within 0.05 eV on a centre and 1 point on a share nine times in ten, but another choice of orbitals often changes a share by 10 to 60% of itself, and typically moves a centre by 0.1 eV, or by 0.3 for an early metal's d and 0.7 for a metal's p."}, "notes": ["Our DFT code projects the states on free atoms' orbitals, made orthogonal by Löwdin's method, and our own script averages over energy, so counts and shares are approximate.", "A shell's centre is the mean energy of the middle 80% of its filled states, over all its element's atoms, and its marks are the means around their 10% and 90% points. Its count includes its share of the bonds, so a formally empty shell has one too.", "What a shell has below the lowest energy that is counted, as in the 2s bands of N, O and F, is left out, so its count can be short.", "Energies are from the Fermi level, and states are counted down to −12 eV. A shell may have gaps between its marks, so its centre is a mean and needn't be a level. Weight in a distant band can pull a mark far out, and the centre too.", "Densities of states are of both spins, and are converged to about 5%, except beside narrow peaks and in dips. Those at the Fermi level are averaged over about 0.1 eV, so beside a steep edge they take in its tail.", "The rest of the states lies in shells that aren't named, such as most elements' outer s, or in no orbital, as between the atoms. Most metals' empty p shells aren't projected on, so their neighbours' counts and shares take in part of that weight.", "The empty d shell of Sr is projected on for the shares, and not for the counts.", "The d shells of Sr and La are wide enough to take in part of the neighbours' states, so their weight in the filled states and at the Fermi level can be too high.", "The f shell of La is empty in the free atom, so its count is mixed in from other states, and its weight in the filled states and at the Fermi level depends much on the projection."], "structure": {"cell": {"a": 3.778, "c": 30.06}, "sites": [["Sr", "6c", 0, 0, 0.2372], ["La", "3a", 0, 0, 0], ["N", "6c", 0, 0, 0.3835]], "relaxed_in": "r²SCAN+rVV10", "starting_structure": "a calculated one from the Alexandria database"}, "values": {"filled_shells": {"La 5d": {"electrons_per_atom": 1.4, "centre_eV": -2.14, "lower_mark_eV": -2.9, "upper_mark_eV": -1.3}, "La 4f": {"electrons_per_atom": 0.2, "centre_eV": -1.62, "lower_mark_eV": -3.3, "upper_mark_eV": -1.1}, "N 2p": {"electrons_per_atom": 4.4, "centre_eV": -1.77, "lower_mark_eV": -2.6, "upper_mark_eV": -1.2}}, "states_at_the_fermi_level_per_eV_per_atom": 0.17, "mean_states_per_eV_per_atom_in_ranges_from_the_fermi_level": {"−1.5 to 0 eV": 0.67, "−0.3 to 0 eV": 0.17, "0 to 0.3 eV": 0.17, "0 to 1.5 eV": 0.35}, "shares_at_the_fermi_level_percent": {"Sr 4d": 49, "N 2p": 13, "La 5d": 6, "La 4f": 1, "the rest": 31}, "states_at_the_fermi_level_per_eV_per_atom_of_its_element": {"Sr 4d": 0.21, "La 5d": 0.047, "La 4f": 0.004, "N 2p": 0.055}}, "ground_state": {"method": "r²SCAN+rVV10", "program": "our DFT code", "energy_above_hull_meV_per_atom": 12, "magnetic_order": "none"}, "notes_on_the_results": {"notes": ["Within 1.5 eV of the Fermi level the density of states, per eV and atom and averaged over about 0.1 eV, is highest (2.58) at −1.25 eV. It stays above half of that from −1.43 to −1.12 eV. Within 1.5 eV of the Fermi level it is lowest (0.17) at −0.30 eV."]}, "run_times": {"this_property": ["Our DFT code, r²SCAN+rVV10 single point with density of states, 2 runs (5 atoms, 11×11×11 k-mesh, 20×20×20 k-mesh for the density of states): 22 to 29 s each on 16 vCPUs (AMD EPYC).", "Of these, the runs added for the analysis of the shells (methods run: r²SCAN+rVV10) used 5.9 vCPU-minutes.", "Of these, the runs added for the analysis of the Fermi level (methods run: r²SCAN+rVV10) used 7.7 vCPU-minutes.", "A calculation may also rest on runs that weren't added for it."]}}